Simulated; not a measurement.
{"formula": "Ba2PdIrO6", "space_group": "I4/m", "property": "altermagnetism and spin splitting", "method": {"name": "r²SCAN", "program": "dft", "known_error": "Its classing of a given order agreed with a second analysis for all 137 antiferromagnets in our tests, so it is as sure as the calculated order and structure."}, "notes": ["The values leave out spin–orbit coupling.", "The remaining notes are on the crystal's structure and ground state.", "The magnetic orders were compared without spin–orbit coupling, which is strong on Ir, and can change which is lowest.", "r²SCAN can choose the wrong magnetic order, or give one to a crystal that really has none."], "caution": "The crystal's structure or ground state is in some doubt; see the notes after the results.", "values": {"is_altermagnet": false, "largest_spin_moment_within_a_sphere_μB": 1.02}, "structure": {"cell": {"a": 5.454, "c": 9.514}, "sites": [["Ba", "4d", 0, 0.5, 0.25], ["Pd", "2a", 0, 0, 0], ["Ir", "2b", 0, 0, 0.5], ["O", "4e", 0, 0, 0.2956], ["O", "8h", 0.1957, 0.3161, 0]], "relaxed_in": "r²SCAN", "starting_structure": "a calculated one from the Alexandria database"}, "ground_state": {"method": "r²SCAN", "program": "dft", "energy_above_hull_meV_per_atom": 52, "magnetic_order": "antiferromagnetic"}, "notes_on_the_results": {"notes": ["In the calculated order, spins are opposed in all of the Ir–Ir pairs at 5.45 Å and in half at 6.12 Å. The real crystal's pattern can be another.", "It isn't an altermagnet, since a translation takes one spin's atoms to the other's, which makes the two spins' bands the same at every k-point. None of the orders that were searched is one.", "The remaining notes are on the crystal's structure and ground state.", "Without a U, the gap in r²SCAN of a compound with moments on an open d shell can be several times too narrow."]}}